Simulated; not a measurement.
{"formula": "PbSe3", "space_group": "P2_1/m", "property": "lattice thermal conductivity", "of": {"temperature_K": 300}, "method": {"name": "the phonons' Boltzmann equation with three-phonon, four-phonon and isotope scattering, and wave-like tunnelling between branches, on forces from r²SCAN+rVV10", "program": "The DFT code, phono3py 4.13 and FourPhonon 1.3, with our own scripts for the force constants", "known_error": "In our tests near 300 K, some in PBEsol, crystals that were too anharmonic for this method or had imaginary modes came out at 0.3 to 4 times the measured value."}, "notes": ["An element's sites are numbered in the order in which the structure lists them.", "Wavevectors q are in the reciprocal axes of the conventional cell.", "The vibrations are calculated without spin–orbit coupling, which can shift them with such heavy atoms.", "The remaining notes are on the crystal's structure and ground state.", "Without spin–orbit coupling, the gap in r²SCAN+rVV10 of a compound of Pb, Bi or Po can be far wider than the real one, as it is in PbTe and Bi₂Te₃."], "caution": "Some of these results are doubtful; see the notes after them.", "structure": {"cell": {"a": 6.066, "b": 4.195, "c": 9.632, "beta": 105.53}, "sites": [["Pb", "2e", 0.2191, 0.25, 0.4126], ["Se", "2e", 0.6929, 0.25, 0.3772], ["Se", "2e", 0.7371, 0.25, -0.0548], ["Se", "2e", 1.0277, 0.25, 0.8506]], "relaxed_in": "r²SCAN+rVV10", "starting_structure": "a calculated one from the Alexandria database"}, "values": {"conductivity_W_per_m_K": null}, "ground_state": {"method": "r²SCAN+rVV10", "program": "dft", "energy_above_hull_meV_per_atom": 93, "magnetic_order": "none"}, "notes_on_the_results": {"notes": ["The conductivity isn't settled, since at 300 K the calculated widths of its phonons are on average 16.9% of their frequencies, counting none as over 100%, and we trust this perturbation theory only up to 8%. Without four-phonon scattering, whose calculated rates are unsure once they are so high, the mean width would be 7.8%. The fitted force constants give no imaginary phonon.", "Much of the heat would pass by tunnelling between modes, which this method overestimates in a crystal of weakly bound layers, chains or molecules. The solution itself came to 0.45 W/(m K), as a mean over directions. That and the figures below may be far off, and count as no values. In our tests, crystals that were too anharmonic mostly came out at 0.4 to 0.9 times their measured conductivities, but CuI at 4 times. The force constants were fitted to the forces in 178 randomly displaced supercells, with Born charges found by perturbation theory with r²SCAN.", "By direction, the solution came to 0.57 W/(m K) along a, 0.50 along b and 0.33 along c, and its principal values are 0.28, 0.50 and 0.58. The lowest lies 9° from the normal to a and b. The lowest isn't settled, since much of it is tunnelling between modes, which this method overestimates across weakly bound layers or chains.", "The heat capacity is 1.36 MJ/(m³ K). In displacements as large as classical thermal motion's, the cubic forces are 19% of the harmonic ones. The strongest bonds set that figure, which says little of a loosely held atom. Over all the modes, most of which carry little heat, the phonons' widths are on average 16.9% of their frequencies, and would be 7.8% without four-phonon scattering. Four-phonon collisions make 34% of the scattering of those that carry the heat.", "Half of the heat is carried by phonons below 43 cm⁻¹, and nine tenths below 130, in a spectrum that reaches 365 and whose widest gap runs from 164 to 349. Half is carried by free paths of over 1.4 nm, in modes that hold 7.3% of the heat capacity. Half is carried by phonons that are faster than 1.2 km/s, and half by those that live longer than 1.3 ps. These medians follow whichever modes still carry the heat, so more scattering can raise them.", "By frequency, in steps of 20 cm⁻¹ from zero, the shares of the heat are 24, 23, 14, 6, 5, 13, 9 and 6%. By branch, counted from the lowest at each wavevector, the first 6 carry 8, 13, 14, 5, 6 and 5%, and the other 18 together 48%.", "These are the 8 modes with the largest shares of the heat on this mesh of 1,309 wavevectors, each with its number of equivalent wavevectors, its frequency, speed and lifetime, and their joint share: branch 3 at q = (0, 0, 1/7), ×2, 10 cm⁻¹, 2.0 km/s, 24 ps, 1.9%; branch 2 at q = (1/11, 0, 0), ×2, 6 cm⁻¹, 1.3 km/s, 42 ps, 1.4%; branch 2 at q = (0, 1/17, 0), ×2, 9 cm⁻¹, 1.9 km/s, 19 ps, 1.3%; branch 2 at q = (1/11, 0, −1/7), ×2, 8 cm⁻¹, 1.4 km/s, 28 ps, 1.2%; branch 3 at q = (0, 1/17, 0), ×2, 12 cm⁻¹, 2.5 km/s, 9.5 ps, 1.1%; branch 3 at q = (0, 1/17, 1/7), ×4, 18 cm⁻¹, 2.5 km/s, 4.8 ps, 1.1%; branch 3 at q = (1/11, 0, 0), ×2, 15 cm⁻¹, 2.5 km/s, 7.9 ps, 1.0%; branch 3 at q = (1/11, 1/17, 0), ×4, 17 cm⁻¹, 2.1 km/s, 5.6 ps, 0.9%. The modes nearest Γ also stand for the longer waves that the mesh misses, so their shares, and those of the lowest frequencies, depend on the mesh. The four-phonon rates are sampled at random, so the lifetime and share of a mode that is scattered mostly that way can be far off.", "It would be 1% higher with one isotope of each element, and 1% lower by relaxation times, which treat every collision as resisting the flow. Tunnelling between modes gives 46% of it, or 0.21 W/(m K), which is left out of the shares of the heat above. Our own correction for the longest sound waves, which phono3py's mesh samples poorly, gives 3% of the conductivity. In grains of 100 nm, whose walls scatter every phonon, it is 0.44 W/(m K), or 98% as much. Of the heat in those grains, tunnelling aside, half is carried below 45 cm⁻¹ and nine tenths below 131, and the lowest three branches carry 33%. Tunnelling isn't calculated again for the mean values with one isotope of each element and in grains, but is held at 0.21 W/(m K). No value is given without four-phonon scattering, since it came out over three times as high or unphysical, as can happen where a mode has almost no three-phonon decay on the mesh.", "By the fitted force constants, the lowest optical mode at Γ is 27 cm⁻¹, moving the atoms mostly along a, with 68% of its kinetic energy on Se (32% on Se3 and 32% on Se2) and 32% on Pb; and the lowest mode of the waves that double the cell, at q = (0, 0, 1/2), is 10 cm⁻¹, moving the atoms mostly along a, with 70% of its kinetic energy on Pb and 30% on Se (20% on Se1). Under 40 cm⁻¹ the fit can be off by tens of cm⁻¹, and can hide a weak instability.", "At 300 K its phonons are strongly damped. Heat then also shifts their frequencies, which is left out, and can change the value by a third or more.", "In its harmonic spectrum, by frozen waves, a mode at Γ or on the zone's boundary is too soft, beside the calculation's noise, to be sure of its frequency or that it's real.", "The remaining notes are on the crystal's structure and ground state.", "The crystal's relaxation moved far from the starting structure."]}, "run_times": {"this_property": ["Drawing of randomly displaced supercells: 2 s on 4 vCPUs (AMD EPYC).", "r²SCAN+rVV10 single point, 182 runs: from 9 s (24 atoms, 12 k-points) to 66 s (40 atoms, 24 k-points) on 16 vCPUs (AMD EPYC), summing to 98 min.", "r²SCAN DFPT permittivity and Born charges with their ground state (8 atoms, 168 k-points, 1,274-point k-mesh for the density and further k-points of its own for the field's response): 2.2 min on 16 vCPUs (AMD EPYC).", "phono3py and FourPhonon, phonon Boltzmann transport with three-phonon scattering and randomly sampled four-phonon processes, after a fit of force constants to given forces (8 atoms, 1,309 three-phonon q-points): 6.1 min on 16 vCPUs (AMD EPYC).", "Together these used 28 vCPU-hours."]}}